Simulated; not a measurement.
{"formula": "Sr2Mg6In3", "space_group": "P-62m", "property": "Bader charges", "method": {"name": "r²SCAN, with Bader's analysis of the density", "program": "our DFT code", "known_error": "In our tests on over 100 crystals, our DFT code's and VASP's mean charges of an element differed by 0.01 e in the median, and by about 0.3 e at most, in perchlorates, where our DFT code's match a calculation with all the electrons."}, "notes": ["Sites are numbered by element in the order of the structure's list, and are given only where an element's atoms differ by 0.05 e or more.", "A Bader charge is not an oxidation state: in a salt it's usually smaller, and in an alloy it also counts how the atoms share the space.", "Our own script averages the atoms' charges, and gives any maximum of the density on a bond between two like atoms of a non-metal or metalloid to those atoms.", "Electrons between the atoms, as in an electride, count as an atom's unless the density has a maximum there."], "structure": {"cell": {"a": 8.715, "c": 4.776}, "sites": [["Sr", "2c", "1/3", "2/3", 0], ["Mg", "3f", 0.2012, 0, 0], ["Mg", "3g", 0.7228, 0, 0.5], ["In", "3g", 0.3864, 0, 0.5]], "relaxed_in": "r²SCAN", "starting_structure": "a calculated one from the Alexandria database"}, "values": {"mean_charges_e": {"Sr": 1.36, "Mg": 0.9, "In": -2.7}, "charges_of_unlike_sites_e": {"Mg1": 0.6, "Mg2": 1.19}, "mean_basin_volumes_Å3": {"Sr": 22.9, "Mg": 15.4, "In": 58.6}}, "ground_state": {"method": "r²SCAN", "program": "our DFT code", "energy_above_hull_meV_per_atom": 60, "magnetic_order": "none"}, "run_times": {"this_property": ["Our DFT code, r²SCAN single point with Bader charges (11 atoms, 396 k-points): 46 s on 4 vCPUs (AMD EPYC)."]}}